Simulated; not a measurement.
{"formula": "IrGaAl4", "space_group": "I4_1/amd", "property": "orbital make-up of the electronic states", "method": {"name": "r²SCAN, with Löwdin's projections of the states", "program": "our DFT code", "known_error": "In our tests on 61 crystals, our DFT code and VASP agreed within 0.05 eV on a centre and 1 point on a share nine times in ten, but another choice of orbitals often changes a share by 10 to 60% of itself, and typically moves a centre by 0.1 eV, or by 0.3 for an early metal's d and 0.7 for a metal's p."}, "notes": ["Our DFT code projects the states on free atoms' orbitals, made orthogonal by Löwdin's method, and our own script averages over energy, so counts and shares are approximate.", "A shell's centre is the mean energy of the middle 80% of its filled states, over all its element's atoms, and its marks are the means around their 10% and 90% points. Its count includes its share of the bonds, so a formally empty shell has one too.", "Energies are from the Fermi level, and states are counted down to −12 eV, or −17 for Ga 4s, Ga 4p and Al 3p. A shell may have gaps between its marks, so its centre is a mean and needn't be a level. Weight in a distant band can pull a mark far out, and the centre too.", "Densities of states are of both spins, and are converged to about 5%, except beside narrow peaks and in dips. Those at the Fermi level are averaged over about 0.1 eV, so beside a steep edge they take in its tail.", "The rest of the states lies in shells that aren't named, such as most elements' outer s, or in no orbital, as between the atoms. Most metals' empty p shells aren't projected on, so their neighbours' counts and shares take in part of that weight.", "These states are calculated without spin–orbit coupling, which would split Ir 5d."], "values": {"filled_shells": {"Ir 5d": {"electrons_per_atom": 8.3, "centre_eV": -3.3, "lower_mark_eV": -5.1, "upper_mark_eV": -1.5}, "Ga 4s": {"electrons_per_atom": 1.0, "centre_eV": -6.89, "lower_mark_eV": -10.0, "upper_mark_eV": -2.4}, "Ga 4p": {"electrons_per_atom": 2.6, "centre_eV": -3.38, "lower_mark_eV": -7.2, "upper_mark_eV": -0.6}, "Al 3p": {"electrons_per_atom": 1.9, "centre_eV": -3.84, "lower_mark_eV": -8.3, "upper_mark_eV": -0.7}}, "states_at_the_fermi_level_per_eV_per_atom": 0.31, "mean_states_per_eV_per_atom_in_ranges_from_the_fermi_level": {"−1.5 to 0 eV": 0.41, "−0.3 to 0 eV": 0.32, "0 to 0.3 eV": 0.3, "0 to 1.5 eV": 0.2}, "shares_at_the_fermi_level_percent": {"Al 3p": 53, "Ga 4p": 19, "Ir 5d": 12, "Ga 4s": 1, "the rest": 14}, "states_at_the_fermi_level_per_eV_per_atom_of_its_element": {"Ir 5d": 0.23, "Ga 4s": 0.023, "Ga 4p": 0.36, "Al 3p": 0.24}}, "structure": {"origin_choice": 2, "cell": {"a": 5.962, "c": 11.786}, "sites": [["Ir", "4a", 0, 0.75, 0.125], ["Ga", "4b", 0, 0.25, 0.375], ["Al", "16f", 0.233, 0, 0]], "relaxed_in": "r²SCAN", "starting_structure": "a calculated one from the Alexandria database"}, "ground_state": {"method": "r²SCAN", "program": "our DFT code", "energy_above_hull_meV_per_atom": 14, "magnetic_order": "none"}, "repeats": [{"of": "the analysis of the shells", "report": ["Our own script projected VASP's r²SCAN states of our DFT code's structure on free atoms' orbitals, made orthogonal by Löwdin's method, so counts and shares are approximate.", "Filled states per atom, of the shells that this analysis covers, with their centre, and in brackets their mean energies around the 10% and the 90% mark: Ir 5d, 8.3 electrons at −3.30 eV (−5.12 to −1.49); Ga 4s, 1.0 electrons at −6.86 eV (−9.97 to −2.39); Ga 4p, 2.6 electrons at −3.39 eV (−7.25 to −0.60); Al 3p, 1.9 electrons at −3.85 eV (−8.34 to −0.73).", "Energies are from the Fermi level, and states are counted down to −12 eV, or −17 for Ga 4s, Ga 4p and Al 3p. A shell may have gaps between its marks, and a little weight in a distant band can pull either one far out."]}, {"of": "the analysis of the Fermi level", "report": ["Our own script projected VASP's r²SCAN states of our DFT code's structure on free atoms' orbitals, made orthogonal by Löwdin's method, so counts and shares are approximate.", "States at the Fermi level, per eV and per atom of each element: Ir 5d 0.223, Ga 4s 0.023, Ga 4p 0.350 and Al 3p 0.238. So the states there are 12% Ir 5d, 1% Ga 4s, 19% Ga 4p, 53% Al 3p and 14% in other orbitals.", "All the states, of both spins, per eV and atom: 0.300 at the Fermi level. Below it they average 0.317 over 0.3 eV and 0.411 over 1.5 eV, and above it 0.300 and 0.203.", "Within 1.5 eV of the Fermi level, and averaged over about 0.1 eV, that density is highest (0.52) at −1.15 eV. It is lowest (0.090) at +1.45 eV."]}], "notes_on_the_results": {"notes": ["Within 1.5 eV of the Fermi level the density of states, per eV and atom and averaged over about 0.1 eV, is highest (0.52) at −1.15 eV. Within 1.5 eV of the Fermi level it is lowest (0.090) at +1.45 eV."]}, "run_times": {"this_property": ["Our DFT code, r²SCAN single point with density of states (12 atoms, 7×7×7 k-mesh, 13×13×13 k-mesh for the density of states): 17 s on 16 vCPUs (AMD EPYC)."]}}